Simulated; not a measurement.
{"formula": "Ta2VRh", "space_group": "P4/mmm", "property": "relaxed structure and formation energy", "method": {"name": "r²SCAN", "program": "dft", "known_error": "On magnetic metals in our tests, it missed measured formation enthalpies by 0.08 eV per atom and volumes by 2% on average. Its competing phases and elements may have used any of our builds. Put on one zero, their energies agreed within 0.13 meV per atom in nine of ten, but about one magnetic run in fifty ended in another state."}, "notes": ["A learned potential took the relaxation's first steps, and DFT finished it. No distortion of lower symmetry was looked for, except any that an order of spins or orbitals brings, so the crystal may be unstable against one.", "The values with spin–orbit coupling rest on a further run, with no atom moved and the spins started along c. All the others leave it out.", "The hull is built from a list of measured and predicted phases of these elements, in the same method. Most of those were relaxed by a learned potential and then loosely by DFT, which in a few left the potential's cell as it was.", "In our tests the cohesive energies of 22 transition metals missed by 0.4 eV per atom on average, and a compound carries its elements' errors in proportion.", "The states at the Fermi level are averaged over about 0.1 eV.", "The formation energy is relative to bcc Ta, bcc V and fcc Rh."], "caution": "Some of these results are doubtful; see the notes after them.", "structure": {"cell": {"a": 3.15, "c": 6.31}, "sites": [["Ta", "2g", 0, 0, 0.2417], ["V", "1c", 0.5, 0.5, 0], ["Rh", "1d", 0.5, 0.5, 0.5]], "relaxed_in": "r²SCAN", "before_relaxation": {"source": "a calculated one from the Alexandria database", "space_group": "P4/mmm", "cell": {"a": 3.173, "c": 6.338}, "sites": [["Ta", "2g", 0, 0, 0.241], ["V", "1c", 0.5, 0.5, 0], ["Rh", "1d", 0.5, 0.5, 0.5]]}}, "values": {"formation_energy_eV_per_atom": -0.33, "energy_above_hull_meV_per_atom": 36, "cohesive_energy_eV_per_atom": 6.84, "band_gap_eV": 0.0, "states_at_fermi_level_per_eV_per_atom": 0.78, "unenhanced_sommerfeld_coefficient_mJ_per_K2_per_mol_of_atoms": 1.84, "density_g_per_cm3": 13.68, "volume_Å3_per_atom": 15.65, "magnetic_order": "ferromagnetic", "kind_of_order_is_decided_in_this_method": false, "net_moment_μB_per_formula_unit": 0.28, "formation_energy_with_spin_orbit_eV_per_atom": -0.337, "band_gap_with_spin_orbit_eV": 0.0, "states_at_fermi_level_with_spin_orbit_per_eV_per_atom": 0.78, "dimensions_of_bonding": 3, "is_polar": false, "nearest_neighbours_Å": {"Ta–V": 2.7, "Ta–Rh": 2.76}, "neighbours": {"Ta": "4 V at 2.70 Å, 4 Rh at 2.76 Å and 6 Ta (1 at 3.05, 4 at 3.15 and 1 at 3.26 Å)", "V": "8 Ta at 2.70 Å, 4 V at 3.15 Å and 2 Rh at 3.15 Å", "Rh": "8 Ta at 2.76 Å, 4 Rh at 3.15 Å and 2 V at 3.15 Å"}, "lowest_mixture_of_other_formulas": [{"formula": "Ta2V3Rh", "space_group": "P6_3/mmc", "share_of_atoms": 0.5, "formation_energy_eV_per_atom": -0.314, "structure_is_by_analogy": true}, {"formula": "Ta3Rh", "space_group": "Pm-3n", "share_of_atoms": 0.4, "formation_energy_eV_per_atom": -0.364, "structure_is_by_analogy": true}, {"formula": "TaRh2", "space_group": "I4_1/amd", "share_of_atoms": 0.1, "formation_energy_eV_per_atom": -0.633, "structure_is_from": "our own calculations"}], "energy_above_that_mixture_meV_per_atom": 36}, "notes_on_the_results": {"notes": ["Another structure of this formula, one built by analogy with a form of Ta₂VIr, in space group Fm-3m, lies 58 meV per atom above the crystal.", "The magnetic order is undecided, since the lowest states are too close to rank with confidence. DFT often gives a metal weak moments that the real one lacks, so this one's may not be real."]}, "run_times": {"relaxation_and_ground_state": ["The learned potential PET-OMat, first guess at the structure, which DFT may not use (4 atoms): 7 s on 4 vCPUs (AMD EPYC).", "r²SCAN single point, 13 runs: from 6 s (4 atoms, 486 k-points, light settings) to 14 s (8 atoms, 256 k-points, spin-polarised, light settings) on 4 vCPUs (AMD EPYC), summing to 1.9 min.", "r²SCAN relaxation (4 atoms, 576 k-points, 5 steps): 10 s on 4 vCPUs (AMD EPYC).", "r²SCAN relaxation, 4 runs (4 atoms, 3,388 k-points): from 9 s (5 steps) to 23 s (spin-polarised, 6 steps) on 16 vCPUs (AMD EPYC), summing to 57 s.", "r²SCAN single point, 9 runs (8 atoms, spin-polarised, light settings): from 18 s (243 k-points) to 1.8 min (256 k-points) on 4 vCPUs (AMD EPYC), summing to 6.8 min.", "r²SCAN single point with band energies (4 atoms, 3,388 k-points, bands at 306 k-points, spin-polarised): 12 s on 16 vCPUs (AMD EPYC).", "r²SCAN single point with density of states (4 atoms, 2,250 k-points, spin-polarised): 28 s on 4 vCPUs (AMD EPYC).", "r²SCAN+SOC single point with density of states (4 atoms, 2,250 k-points): 26 s on 16 vCPUs (AMD EPYC).", "Together these used 63 vCPU-minutes."]}}